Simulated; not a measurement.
{"step": "Ge–H → H in one of that atom's back bonds", "site": "a dangling bond on Ge, backed by two Ge and one Si", "place": "0.5 Å into the Si₀.₂₅Ge₀.₇₅ from interface 2, relaxed Si₀.₂₅Ge₀.₇₅(001) under SiO₂", "stack": "SiO₂ on relaxed Si₀.₂₅Ge₀.₇₅(001)", "series": ["the step X–H → H in one of that atom's back bonds (X is the site's own atom), at the dangling bonds in a stack of SiO₂ on relaxed Si₀.₂₅Ge₀.₇₅(001)", "X–H → H in one of that atom's back bonds (X is the site's own atom), at the dangling bond that H112 leaves in a stack of SiO₂ on relaxed Si₀.₇₅Ge₀.₂₅(001), and in stacks of the same bonding, by the channel's share of Ge"], "model": "The clean cell has 212 atoms and is 11.2 × 11.2 Å in the plane. It repeats 18 Å of Si₀.₂₅Ge₀.₇₅ and 12 Å of amorphous SiO₂, with no vacuum. In the plane the Si₀.₂₅Ge₀.₇₅ has r²SCAN's lattice constant (a = 5.611 Å). The alloy is ordered, but its atoms that bond to the film's anions are all Si, and those that bear H are Ge. Its band edges are those of a 16-atom cell of another order, which in r²SCAN lay within 0.06 eV (about 10% of the gap) of the mean of six random 64-atom ones. The film is one small, fully bonded network of about 2.2 g/cm³, which stands in for the glass. The channel's atoms with one, two and three bonds to O number 5, 2 and 1 at interface 1, and 4, 3 and 2 at interface 2. The cell has the bonds of a model of SiO₂ on relaxed Si₀.₅Ge₀.₅(001). That is one of 48 networks that were annealed by switching bonds under a model of springs, with four H atoms on chosen sorts of site. The learned potential PET-MAD relaxed the lowest, and r²SCAN chose among eight for a low energy, a clean gap, a small field in the channel and a usual density. The cell was aged until 47 anneals and pushes with PET-MAD proposed nothing that r²SCAN put 0.01 eV lower. r²SCAN then relaxed its atoms and its period. A real interface has many local structures, and this is only one. The alloy's order has two planes of pure Ge and two of half Ge in turn, which a trend with depth will follow.", "method": "Plane-wave PAW DFT in our DFT code, with waves that fade out about a cutoff of 510 eV and end at 561, the one k-point (¼, ¼, ¼) and 0.01 eV of Gaussian smearing. A model of springs sketched routes for this step, with its possible partners and the sides from which they meet. A learned potential followed those, and proposed 3 routes. The meta-GGA r²SCAN took a single point at each one's top, and relaxed the ends of each, with all atoms free in a fixed lattice. It ran a climbing-image nudged elastic band of five inner images on 2 of them, and the one with about the lowest top is given, with a preference for the named bonds and for low ends. The screened hybrid HSE06 then relaxed that route's ends and band again. The values in the double range-separated hybrid HISS are single points on HSE06's structures. The values in the GGA RPBE are single points on r²SCAN's structures. The periodic images of each stage's fitted dipole are removed by this study's own model of layered dielectrics. Every functional's start, top and end were solved with a search for lower electronic states. This is one step at one site of one model, and another mechanism can be lower. The energies have no vibrations, tunnelling or temperature.", "known_errors": "Against 10 measured activation energies of H₂'s reaction with dangling bonds and of the H's loss, with zero-point terms, HSE06 was 0.35 eV off on average (16% of their size). That missed our marks, but beat predicting no change between like cases. The others' mean misses were: HISS 0.36 eV (17%), r²SCAN 0.39 eV (18%). At the Si and Ge of a channel, its barriers counted from H₂ in the gas were on average 0.33 eV too low (21%), and its energies to free an H atom 0.48 eV too high (18%). Some of the measured barriers count from H₂ dissolved in the oxide, which could move that first error by 0.1 eV (6%) either way. Those are all in Si, SiGe, SiC or SiO₂, and no other material's, passivant's or step's energy was checked. In 162 cases drawn at random, a wider search from another seed found a top over 0.1 eV lower in r²SCAN for 11, by up to 1.05 eV (65% of its barrier). In 124 cases, VASP's r²SCAN barrier on the same structures differed by 0.01 eV on average (0.9%).", "notes": ["In r²SCAN another route's end, with the products placed otherwise, lies 0.53 eV under this one's, so the barrier from there is that much higher."], "conventions": "The reaction energy is the end's less the start's. Each is this route's own local minimum, with the reactants or the products side by side, and their lowest form can lie well under it. Atoms keep their numbers in the clean stack, but for added ones and the site's own H, which follow those, and z runs across the layers. Each near atom is given in one periodic image, so a bond may cross the cell's edge. An IAO charge is an atom's charge in our DFT code's intrinsic atomic orbitals.", "bonds_in_HSE06": {"broken": ["Ge5–Ge13"], "formed": ["Ge13–H213"]}, "barrier_eV": {"HSE06": 1.45, "HISS": 1.63, "r²SCAN": 1.38, "RPBE": 1.24}, "reverse_barrier_eV": {"HSE06": 0.11, "HISS": 0.15, "r²SCAN": 0.09, "RPBE": 0.09}, "reaction_energy_eV": {"HSE06": 1.35, "HISS": 1.49, "r²SCAN": 1.29, "RPBE": 1.15}, "agreement_of_the_functionals": {"spread_of_the_barrier": "0.39 eV, or 27% of HSE06's barrier", "all_give_the_reaction_energy_one_sign": true}, "paths": {"HSE06": {"distance_along_it_angstrom": [0.0, 0.33, 0.9, 1.18, 1.55, 1.93, 2.6], "uncorrected_energy_eV": [0.0, 0.03, 0.35, 0.69, 1.24, 1.45, 1.35], "lengths_angstrom": {"Ge5–Ge13": [2.48, 2.47, 2.48, 2.55, 2.77, 3.0, 3.31], "Ge13–H213": [3.39, 3.26, 2.81, 2.55, 2.26, 1.98, 1.68]}}, "r²SCAN": {"distance_along_it_angstrom": [0.0, 0.44, 0.91, 1.47, 1.93, 2.27, 2.58], "uncorrected_energy_eV": [0.0, 0.06, 0.34, 1.1, 1.38, 1.32, 1.29], "lengths_angstrom": {"Ge5–Ge13": [2.48, 2.47, 2.47, 2.74, 3.02, 3.18, 3.29], "Ge13–H213": [3.39, 3.19, 2.81, 2.33, 2.0, 1.78, 1.7]}}}, "hydrogen's_vibrations_in_r²SCAN": {"moving_atoms_with_all_others_held": ["H213"], "harmonic_modes_per_cm": {"start": [539, 632, 2127], "top": ["230i", 576, 1809], "end": [504, 703, 1528]}, "zero_point_energy_to_add_eV": {"barrier": {"H": -0.057, "D": -0.04}, "reverse_barrier": {"H": -0.022, "D": -0.015}, "reaction_energy": {"H": -0.035, "D": -0.025}}}, "rates": {"about": "Estimates as (kT/h) exp(−barrier/kT), with any zero-point term above, and with no entropy or tunnelling. They are for atoms that already lie as at that end, so the supply of a reactant isn't in them. A barrier under 0.15 eV has none, nor has a path with no top between its ends, or an end that is held or that lies over a dip. The isotope ratio is from the harmonic partition functions of the modes above. An error of 0.1 eV is a factor of 18 at 125 °C, and of 6 at 400 °C.", "forward at 125 °C": {"log10_per_second": {"HSE06": -4.7, "HISS": -7.0, "r²SCAN": -3.8, "RPBE": -2.1}, "spread_in_decades": 4.9, "rate_over_that_with_D_for_every_moving_H": 1.8}, "forward at 400 °C": {"log10_per_second": {"HSE06": 2.7, "HISS": 1.4, "r²SCAN": 3.2, "RPBE": 4.3}, "spread_in_decades": 2.9, "rate_over_that_with_D_for_every_moving_H": 1.6}}, "electrons_in_HSE06": {"gap of Si₀.₂₅Ge₀.₇₅, eV": 0.83, "start": {"iao_charges": {"H213": -0.02, "Ge5": -0.03, "Ge13": -0.06}}, "top": {"iao_charges": {"H213": -0.02, "Ge5": -0.09, "Ge13": 0.02}}, "end": {"iao_charges": {"H213": -0.08, "Ge5": -0.03, "Ge13": 0.1}, "localised orbitals over the valence edge of Si₀.₂₅Ge₀.₇₅": [{"eV": 1.18, "spin": "both", "filling": 0.0, "largest_shares": {"Ge5": 0.13, "Ge13": 0.09, "H213": 0.06, "Si2": 0.04}}]}}, "ends_in_HSE06": {"start": [{"atom": "H213", "bonds_angstrom": {"Ge5": 1.525}}, {"atom": "Ge5", "bonds_angstrom": {"H213": 1.525, "Si4": 2.437, "Ge14": 2.468, "Ge13": 2.481}, "bond_angles_degrees": [101.5, 108.4, 110.2, 111.3, 112.0, 113.3]}, {"atom": "Ge13", "bonds_angstrom": {"Si2": 2.406, "Ge18": 2.444, "Ge21": 2.476, "Ge5": 2.481}, "bond_angles_degrees": [97.7, 101.1, 102.7, 114.8, 119.4, 121.9]}], "end": [{"atom": "H213", "bonds_angstrom": {"Ge13": 1.683, "Ge5": 1.735}, "bond_angles_degrees": [151.1]}, {"atom": "Ge5", "bonds_angstrom": {"H213": 1.735, "Si4": 2.502, "Ge14": 2.552}, "bond_angles_degrees": [94.6, 100.4, 102.7]}, {"atom": "Ge13", "bonds_angstrom": {"H213": 1.683, "Si2": 2.403, "Ge18": 2.433, "Ge21": 2.444}, "bond_angles_degrees": [89.9, 102.1, 108.4, 114.4, 116.6, 124.5]}]}, "near_atoms_in_HSE06_angstrom": {"start": {"H213": [0.84, -0.8, -0.97], "Ge5": [0.15, -1.35, 0.27], "Ge13": [-0.85, 0.41, 1.7], "O157": [2.08, 1.36, -0.46], "O161": [0.21, 1.65, -2.37], "Si2": [-1.72, 2.3, 0.5], "O168": [-2.07, 1.87, -1.06], "Si126": [1.48, 2.32, -1.64], "Si4": [-1.49, -3.01, -0.43], "Ge14": [1.82, -2.34, 1.81], "Si138": [-1.35, 2.05, -2.49], "Ge21": [0.49, 1.66, 3.37], "Si7": [0.16, 3.86, 0.52], "O110": [-2.94, -2.63, 0.23], "Ge18": [-2.35, -0.91, 3.1], "O191": [-1.56, -3.18, -2.06], "Ge16": [1.79, 3.23, 2.11], "Si10": [-3.76, -2.14, 1.59], "O111": [-1.15, -4.45, 0.24], "Si8": [3.56, -3.38, 0.61], "O207": [2.91, -3.95, -0.77], "Ge23": [0.53, -3.92, 3.1], "Ge31": [-0.95, 3.22, 4.56], "Si26": [-3.69, 0.49, 4.53]}, "top, those over 0.1 Å from the start": {"H213": [0.0, 0.0, 0.0], "Ge5": [0.44, -1.52, -0.15]}, "end, those over 0.1 Å from the start": {"H213": [-0.21, -0.1, 0.5], "Ge5": [0.53, -1.45, -0.31], "Ge13": [-0.93, 0.58, 1.86], "Ge21": [0.55, 1.73, 3.43]}}, "other_routes_in_r²SCAN": ["Its top lies 0.00 eV over the given one's."], "run_times": ["r²SCAN relaxation in our DFT code (212 atoms): 55 s on 16 vCPUs (AMD EPYC).", "r²SCAN single point with a search for lower states in our DFT code, 4 runs (212 atoms): 140 to 343 s each on 16 vCPUs (AMD EPYC, AMD EPYC 9755).", "sketches of the reaction's routes from a model of springs: 3 s on 2 vCPUs (AMD EPYC).", "searches for saddles and their ends with a learned potential, and not DFT (212 atoms): 6 s on one shared H100.", "r²SCAN single point in our DFT code, 3 runs (212 atoms): 62 to 93 s each on 16 vCPUs (AMD EPYC, AMD EPYC 9755, Intel Xeon).", "r²SCAN relaxation of a reaction's end in our DFT code, 6 runs (212 atoms): 79 to 194 s each on 16 vCPUs (AMD EPYC, AMD EPYC 9755, Intel Xeon).", "r²SCAN elastic band in our DFT code, 2 runs (212 atoms): 809 to 813 s each on 16 vCPUs (AMD EPYC, Intel Xeon 6975P-C).", "HSE06 relaxation in our DFT code (212 atoms): 328 s on 16 vCPUs (AMD EPYC).", "HSE06 single point with a search for lower states in our DFT code (212 atoms): 38 s on one H200.", "HSE06 relaxation of a reaction's end in our DFT code, 2 runs (212 atoms): 202 to 249 s each on 16 vCPUs (AMD EPYC).", "HSE06 elastic band in our DFT code (212 atoms): 1,467 s on 32 vCPUs (AMD EPYC).", "HSE06 single point with a search for lower states in our DFT code, 3 runs (212 atoms): 685 to 1,578 s each on 32 vCPUs (AMD EPYC, Intel Xeon).", "HISS single point with a search for lower states in our DFT code, 3 runs (212 atoms): 661 to 934 s each on 32 vCPUs (AMD EPYC).", "HISS single point with a search for lower states in our DFT code (212 atoms): 64 s on one H100.", "RPBE single point with a search for lower states in our DFT code, 4 runs (212 atoms): 89 to 142 s each on 16 vCPUs (AMD EPYC, Intel Xeon).", "r²SCAN displacements of hydrogen in our DFT code, 3 runs (212 atoms): 218 to 1,093 s each on 16 vCPUs (AMD EPYC, Intel Xeon)."]}